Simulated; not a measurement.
{"formula": "La3Pt4In2Ge2", "space_group": "P-3m1", "property": "optical response and colour of a metal", "method": {"name": "r²SCAN", "program": "dft", "known_error": "In our tests on 21 metals, its reflectance near 633 nm missed the measured one by 4 percentage points in the median, but by 19 to 28 in copper, TiN and AuAl₂, and in an earlier test by 38 in VN."}, "notes": ["The spectrum is that of independent particles, without local fields or spin–orbit coupling. The free electrons' damping isn't calculated, but taken as 0.1 eV. The transitions between bands are smeared by 0.1 eV, and their lifetimes, which would smooth peaks and dips, are left out.", "A reflectance is a flat surface's at normal incidence, and the colour is that of its mirror reflection in daylight. They and ε are means over polarisations. The film is free-standing and has that mean ε, and the sunlight is AM1.5G. The sphere is far smaller than the wavelength, and a value for a range is a mean over photon energy. The dip is the lowest clear local minimum from 390 to 750 nm, and its place is only rough.", "r²SCAN misplaces the f levels of La, so the transitions from or to them are unreliable.", "The lowest plasmon is taken as the first energy at which ε₁ rises through zero with an ε₂ under 2, or under 5 if that zero is sharp. The strongest peak of energy loss can lie far higher. Over 8 eV ε₁ often grazes zero, so the plasmon can be many eV wide, and another zero could have counted. Its energy hasn't been tested against measurement."], "structure": {"cell": {"a": 4.474, "c": 14.733}, "sites": [["La", "1a", 0, 0, 0], ["La", "2c", 0, 0, 0.2674], ["Pt", "2d", "1/3", "2/3", 0.1308], ["Pt", "2d", "1/3", "2/3", 0.6258], ["In", "2d", "1/3", "2/3", 0.4386], ["Ge", "2d", "1/3", "2/3", 0.8548]], "relaxed_in": "r²SCAN", "starting_structure": "a calculated one from the Alexandria database"}, "values": {"unscreened_plasma_energy_of_free_electrons_eV": 3.28, "least_unscreened_plasma_energy_over_polarisations_eV": 1.15, "polarisation_of_plasmon_and_onset": "across c", "lowest_plasmon_eV": 13.27, "interband_onset_eV": null, "reflectance_percent": {"450 nm": 41, "550 nm": 51, "633 nm": 54, "650 nm": 55}, "permittivity_at_633_nm": {"ε1": -4.2, "ε2": 14}, "dip_in_reflectance": {"wavelength_nm": 400, "reflectance_percent": 38}, "interband_ε2": {"0.5 eV": 45, "0.75 eV": 50, "1 eV": 50, "1.25 eV": 37, "1.5 eV": 21, "2 eV": 13, "3 eV": 10, "5 eV": 7.2}, "plasmonic_quality_−ε1/ε2_at_633_nm": 0.31, "colour_CIELAB": {"L*": 77, "a*": 0, "b*": 10, "C*": 10}, "sunlight_absorbed_by_an_opaque_piece_percent": 42, "daylight_through_a_10_nm_film_percent": 35, "width_of_hyperbolic_range_eV": 0.0, "absorption_of_a_small_sphere_in_water_um2_per_um3": {"400 to 700 nm": 20, "700 to 1350 nm": 5.7}, "mean_interband_ε2_from_800_to_2500_nm": 41}, "ground_state": {"method": "r²SCAN", "program": "dft", "energy_above_hull_meV_per_atom": 41, "magnetic_order": "none"}, "notes_on_the_results": {"notes": ["The free electrons' plasma energy is 3.28 eV (3.9 across c and 1.1 along c). The plasmon is given for light polarised across c, where the crystal conducts best. That polarisation's ε₁ first rises through zero at 1.47 eV, but with an ε₂ of 18 that is too damped to count as a plasmon. The lowest zero that is sharp, or has little loss, is the plasmon at 13.27 eV.", "For light polarised across c, the ε₂ of the transitions between bands is already over 1 at 0.3 eV, the lowest energy that is looked at, so no onset is given. A clear window, in which it stays under 1 just above the plasmon, is looked for only where the plasmon lies under 5 eV.", "At 633 nm, by axis, ε is 1.2 + 13i across c and −15 + 14i along c. Depending on the polarisation, it reflects 45% across c and 73% along c, a contrast of 28 points.", "The absorption of a small sphere of it in water has no strong, clear peak between 0.5 and 5 eV, but rises to 67 μm² per μm³ by 5 eV. The sphere's plasmon needs ε₁ near −3.5 and a small ε₂.", "From 1.89 eV to 2.73 eV, ε₁ is negative for one polarisation and positive for another, and that is the widest of several such stretches. But to count as hyperbolic it has to be larger in size than ε₂ in both, and no such range is 0.05 eV wide. Within that stretch it comes nearest at 2.56 eV, where ε is 2.6 + 13i across c and −2.6 + 6.0i along c."]}, "run_times": {"this_property": ["r²SCAN single point with independent-particle optics (11 atoms, 300 k-points, 209 bands, k·p interpolation between the k-points): 2.6 min on 4 vCPUs (Intel Xeon)."]}}